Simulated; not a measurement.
{"formula": "NbAu2Zn", "space_group": "P4/mmm", "property": "electric field gradients and quadrupole couplings", "method": {"name": "r²SCAN", "program": "dft", "known_error": "These runs use's own PAW data, which differ from the ground state's."}, "notes": ["The gradients are for atoms at rest. Vzz is the tensor's principal value of largest size. A coupling is the size of eQVzz/h, for the isotope's tabulated quadrupole moment Q (Stone, IAEA, INDC(NDS)-0833, 2021).", "Spin–orbit coupling is left out, which can move the gradients at and beside Au. In our tests it moved some heavy elements' by next to nothing, and Bi's in Bi₂Se₃ by over half."], "caution": "Some of these results are doubtful; see the notes after them.", "structure": {"cell": {"a": 2.942, "c": 7.629}, "sites": [["Nb", "1a", 0, 0, 0], ["Au", "2h", 0.5, 0.5, 0.2653], ["Zn", "1b", 0, 0, 0.5]], "relaxed_in": "r²SCAN", "starting_structure": "a calculated one from the Alexandria database"}, "values": {"sites": {"Nb": {"Vzz_1e21_V_per_m2": 3.33, "asymmetry": 0.0, "isotope": "93Nb", "quadrupole_coupling_size_MHz": 25.7, "highest_NQR_line_MHz": 4.29}, "Au": {"Vzz_1e21_V_per_m2": -1.28, "asymmetry": 0.0, "Vzz_axis": "along c", "isotope": "197Au", "quadrupole_coupling_size_MHz": 16.9, "highest_NQR_line_MHz": 8.47}, "Zn": {"Vzz_1e21_V_per_m2": -0.22, "asymmetry": 0.0, "isotope": "67Zn", "quadrupole_coupling_size_MHz": 0.657, "highest_NQR_line_MHz": 0.197}}}, "ground_state": {"method": "r²SCAN", "program": "dft", "energy_above_hull_meV_per_atom": 15, "magnetic_order": "none"}, "notes_on_the_results": {"notes": ["At Au, a coarser mesh of k-points changes the gradient by 6%.", "By Löwdin's projections in the DFT code, Au's d orbitals hold 9.66 electrons, and dxy + dx²−y² − (dxz + dyz)/2 − dz² is +0.02, with z along the axis of Vzz. These counts move charge from anions to cations, so they compare only between sites with like neighbours, and to about 0.03 electron. A positive imbalance makes Vzz more positive, but uneven p orbitals, which aren't counted, often outweigh it.", "The gradient at Au is less sure than the known error says. Those of linear gold(I) were 11 to 38% too small, and those of square-planar gold(III) up to 1.9 mm/s off, most of all where the measured one is near zero.", "At Nb and Zn, a coarser mesh of k-points may change the gradient by up to a quarter, or by 0.04 × 10²¹ V/m² where it is small."]}, "run_times": {"this_property": ["r²SCAN single point with electric field gradients (4 atoms, 14,580 k-points): 38 s on 4 vCPUs (Intel Xeon).", "r²SCAN single point with electric field gradients on a coarser k-mesh as a check (4 atoms, 6,174 k-points): 50 s on 4 vCPUs (Intel Xeon).", "r²SCAN single point (4 atoms, 3,072 k-points): 22 s on 4 vCPUs (AMD EPYC).", "Together these used 7.3 vCPU-minutes."]}}